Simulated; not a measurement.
{"formula": "RbLaMgSe3", "space_group": "Cmcm", "property": "band gap", "method": {"name": "HSE06, without phonons or spin–orbit coupling, but for the values that name the coupling", "program": "dft", "known_error": "In our tests on 150 semiconductors to which it gave 1 to 4 eV, HSE06 missed the measured gap by 0.3 eV on average, and was up to about 1 eV too narrow in ionic ones."}, "notes": ["The change that spin–orbit coupling makes to the gap is from HSE06 made self-consistent with it.", "In our tests on 16 gaps under 4 eV, HSE06 with the coupling was 0.2 eV narrower than measured on average, and it can be 1 eV narrower in an ionic crystal.", "Coordinates of k are in the reciprocal axes of the conventional cell."], "structure": {"cell": {"a": 4.402, "b": 14.842, "c": 11.677}, "sites": [["Rb", "4c", 0, 0.2566, 0.25], ["La", "4a", 0, 0, 0], ["Mg", "4c", 0, 0.5372, 0.25], ["Se", "4c", 0, 0.9393, 0.25], ["Se", "8f", 0, 0.3724, 0.5665]], "relaxed_in": "r²SCAN+rVV10", "starting_structure": "a calculated one from the Alexandria database"}, "values": {"band_gap_eV": 3.36, "gap_type": "indirect", "valence_top_at": "Γ", "conduction_bottom_at": "zone-boundary point k = (0, 1, 0)", "least_direct_gap_eV": 3.47, "least_direct_gap_at": "zone-boundary point k = (0, 1, 0)", "band_gap_with_spin_orbit_eV": 3.22, "least_direct_gap_with_spin_orbit_eV": 3.34}, "ground_state": {"method": "r²SCAN+rVV10", "program": "dft", "energy_above_hull_meV_per_atom": 49, "band_gap_eV": 2.91, "magnetic_order": "none"}, "run_times": {"this_property": ["HSE06 single point with band energies, 2 runs (12 atoms, bands at 5 k-points): 20 s (12 k-points) and 45 s (24 k-points) on 16 vCPUs (Intel Xeon).", "r²SCAN+SOC single point with band energies (12 atoms, 24 k-points, with a search for the band edges over many further k-points): 15 s on 16 vCPUs (Intel Xeon).", "HSE06+SOC single point (12 atoms, 12 k-points): 93 s on 16 vCPUs (Intel Xeon).", "r²SCAN single point, 2 runs (12 atoms): 11 s (24 k-points) and 24 s (120 k-points) on 4 vCPUs (Intel Xeon).", "r²SCAN single point with band energies (12 atoms, 24 k-points, bands at 56 k-points): 18 s on 16 vCPUs (Intel Xeon).", "r²SCAN single point with band energies (12 atoms, 24 k-points, bands at 8 k-points): 14 s on 4 vCPUs (Intel Xeon).", "Together these used 54 vCPU-minutes."]}}